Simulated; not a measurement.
{"formula": "TiVBi", "space_group": "I4/mmm", "property": "magnetocrystalline anisotropy and orbital moments", "method": {"name": "r²SCAN with spin–orbit coupling, in the projected form, by second variation, summed by tetrahedra", "program": "dft", "known_error": "On 20 ferromagnetic metals in our tests, given their measured structures and orders, it had the measured easy direction for 16 and the anisotropy constant within a factor of two for 10, but another order can reverse its sign. r²SCAN has no unique form for spins that can tilt. On 60 random magnets with small cells, in the DFT code but with smearing, older PAW data and coarser k-meshes, the spin–orbit part in its multicollinear form, which we trust less, differed from the projected form's by a median of 21%, and had the other sign for 6. In the projected form, second variation came within 10% of self-consistent runs for 56 of the 58 of those that had both."}, "notes": ["In the calculated order, spins are opposed in all of the V–V pairs at 2.71 Å and in none at 3.37 Å. The real crystal's pattern can be another.", "With so heavy an element, second variation can be a third off a self-consistent result.", "The anisotropy is for 0 K, and includes the dipolar energy. We haven't tested the orbital moments against measurements.", "The remaining notes are on the crystal's structure and ground state.", "r²SCAN+rVV10 can give a metal moments that are too large, or that the real one lacks, and can choose the wrong order."], "values": {"anisotropy_constant_MJ_per_m3": 1.33, "anisotropy_energy_meV_per_magnetic_atom": 0.54, "easy_axis": "c", "direction_is_clear_of_the_k_point_error": true, "orbital_moments_μB": {"spins along c": {"Ti": -0.025, "V": -0.021}, "spins along a": {"Ti": -0.001, "V": -0.005}}}, "structure": {"cell": {"a": 3.369, "c": 22.9}, "sites": [["Ti", "4e", 0, 0, 0.1623], ["V", "4e", 0, 0, 0.2781], ["Bi", "4e", 0, 0, 0.4175]], "relaxed_in": "r²SCAN+rVV10", "starting_structure": "a calculated one from the Alexandria database"}, "ground_state": {"method": "r²SCAN+rVV10", "program": "dft", "energy_above_hull_meV_per_atom": 112, "magnetic_order": "antiferromagnetic"}, "notes_on_the_results": {"notes": ["Spin–orbit coupling is added to the collinear state by second variation. In r²SCAN the spin moments within atomic spheres are Ti ±0.48, V ±1.51 μB. The magnetic atoms are taken to be those of V.", "The easy axis is c. Spins at right angles to it, along a, cost 0.54 meV per magnetic atom more, so K = 1.33 MJ/m³, to within about 0.18 from the k-points and how they are summed.", "In meV per magnetic atom, the energy along a less that along c is made of +0.58 from spin–orbit coupling in second variation with smearing, −0.05 from removing the smearing and +0.01 from the dipolar fields between the atoms (without a sample's shape). Half the change in each element's spin–orbit energy is Ti +0.07, V +0.05, Bi +0.86. That splits what two elements cause together equally between them, and would add up to the first part if second order were exact. Here the shares add up to +0.98, which is far from it, so they are at best a rough guide to which element causes the anisotropy.", "Orbital moments are means over a site's atoms, projected on orthogonalised (Löwdin) atomic orbitals, in second variation, and positive where parallel to the atom's spin.", "The dipolar part is summed over the spin density of the run without spin–orbit coupling. It leaves out each atom's field on itself, taking an atom to be all the points that lie nearest to it.", "In its projected form, r²SCAN sees the spin density only along the direction that is being tested, so a tilt of the spins away from that direction has no exchange field.", "By the DFT code's own check, second variation's spin–orbit part may be off even in sign, through terms of higher order in the coupling or too coarse a k-mesh.", "The finest k-mesh has 4,374 points. The directions' energies are summed on it by tetrahedra, which have no smearing but converge more slowly with the k-mesh. The density, the spin and orbital moments and the elements' shares have a Gaussian smearing of 0.1 eV. The PAW data and the cutoff, of 429 eV, are the defaults of the DFT code."]}, "run_times": {"this_property": ["r²SCAN single point (12 atoms, 162 k-points, spin-polarised): 17 s on 4 vCPUs (Intel Xeon).", "NumPy and SciPy, dipolar sum over the spin density: 5 s on 4 vCPUs (Intel Xeon).", "r²SCAN single point with force-theorem magnetic anisotropy, continued from the converged state, 3 runs (12 atoms, 162 k-points, spin-polarised): from 1.8 min to 9.8 min (4,374-point k-mesh for the non-self-consistent bands) on 4 vCPUs (Intel Xeon), summing to 15 min.", "Together these used 62 vCPU-minutes."]}}